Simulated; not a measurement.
{"formula": "BaGa2B2O7", "space_group": "Cmcm", "property": "dielectric response", "method": {"name": "r²SCAN perturbation theory, at 0 K", "program": "dft", "known_error": "In our tests against measurements, in r²SCAN, electronic permittivities of main-group and closed-shell compounds were typically 4% too high (65 crystals), and static ones under 20 were 4% off (85, mostly measured at room temperature)."}, "notes": ["The indices and the reflectance, at normal incidence, hold well below the gap and above the vibrations, and the polarisability is by Clausius and Mossotti's relation. A single permittivity is a mean over directions, and the single index and the reflectance follow from the mean electronic permittivity. The principal indices are listed lowest first, and the birefringence is their spread.", "Tensors have x along a and y in the plane of a and b, and a Born tensor is that of the atom at its site's listed position, with a row for each direction of the field. An element's sites are numbered in the structure's order.", "The listed frequencies are harmonic, at Γ and transverse, with each degenerate set given once. Stability away from Γ wasn't calculated.", "The remaining notes are on the crystal's structure and ground state.", "The gap in r²SCAN is typically 20 to 30% too narrow, by our tests."], "structure": {"cell": {"a": 11.707, "b": 8.73, "c": 5.81}, "sites": [["Ba", "4c", 0, 0.195, 0.25], ["Ga", "8g", 0.2085, 0.9191, 0.25], ["B", "8g", 0.1114, 0.6068, 0.25], ["O", "4c", 0, 0.6662, 0.25], ["O", "8e", 0.1336, 0, 0], ["O", "8g", 0.1336, 0.4531, 0.25], ["O", "8g", 0.1989, 0.7083, 0.25]], "relaxed_in": "r²SCAN", "starting_structure": "a measured one from the Crystallography Open Database"}, "values": {"static_permittivity": 8.15, "electronic_permittivity": 3.05, "ionic_permittivity": 5.1, "refractive_index": 1.75, "principal_refractive_indices": [1.698, 1.757, 1.779], "birefringence": 0.08, "reflectance_below_the_gap": 0.074, "electronic_polarisability_Å3_per_formula_unit": 14.4, "static_permittivity_tensor": [[7.94, 0, 0], [0, 7.15, 0], [0, 0, 9.36]], "electronic_permittivity_tensor": [[3.09, 0, 0], [0, 3.16, 0], [0, 0, 2.88]], "born_charges_e": [{"site": "Ba", "mean": 2.71, "tensor": [[2.78, 0, 0], [0, 2.93, 0], [0, 0, 2.4]]}, {"site": "Ga", "mean": 2.84, "tensor": [[2.59, 0.17, 0], [0.1, 2.99, 0], [0, 0, 2.94]]}, {"site": "B", "mean": 2.22, "tensor": [[2.88, -0.43, 0], [0.32, 2.83, 0], [0, 0, 0.96]]}, {"site": "O1", "mean": -1.74, "tensor": [[-3.08, 0, 0], [0, -1.24, 0], [0, 0, -0.89]]}, {"site": "O2", "mean": -1.96, "tensor": [[-1.74, 0, 0], [0, -1.7, 0.13], [0, 0.16, -2.44]]}, {"site": "O3", "mean": -1.8, "tensor": [[-1.85, 0.28, 0], [0.05, -2.41, 0], [0, 0, -1.13]]}, {"site": "O4", "mean": -1.79, "tensor": [[-1.73, -0.46, 0], [-0.65, -2.55, 0], [0, 0, -1.09]]}], "infrared_active_frequencies_cm-1": [86, 107, 124, 130, 162, 174, 194, 195, 272, 301, 313, 339, 441, 470, 477, 486, 595, 654, 668, 708, 725, 764, 860, 1023, 1244, 1318, 1332, 1364], "permittivity_that_each_adds": [1.0, 0.8, 0.19, 0.18, 0.18, 0.1, 0.19, 0.22, 0.27, 0.03, 0.03, 0.76, 0.14, 0.05, 0.2, 0.0, 0.03, 0.29, 0.01, 0.0, 0.05, 0.02, 0.01, 0.01, 0.16, 0.01, 0.17, 0.0], "other_optical_frequencies_cm-1": [57, 76, 85, 102, 120, 127, 129, 141, 144, 153, 173, 194, 197, 209, 247, 276, 293, 307, 314, 327, 331, 433, 455, 460, 485, 491, 526, 585, 653, 657, 683, 698, 702, 722, 752, 863, 1028, 1229, 1302, 1360, 1386], "highest_polar_longitudinal_frequency_cm-1": 1442}, "ground_state": {"method": "r²SCAN", "program": "dft", "energy_above_hull_meV_per_atom": 0, "magnetic_order": "none"}, "notes_on_the_results": {"notes": ["Of the 5.10 that the ions add to the mean permittivity, 1.00 comes from the vibration at 86 cm⁻¹ (kinetic energy 60% Ba and 26% O), 0.80 from that at 107 cm⁻¹ (61% Ba, 20% O and 13% Ga) and 0.76 from that at 339 cm⁻¹ (73% O and 25% Ga). The polar vibrations' mean frequency, weighted by what each adds and taken over inverse squares, is 140 cm⁻¹.", "The lowest optical vibration's kinetic energy is 67% Ga and 33% O, and the highest one's 69% B and 31% O.", "The structure's symmetry forbids piezoelectricity."]}, "run_times": {"this_property": ["r²SCAN DFPT Γ-point phonons, permittivity and Born charges with their ground state (24 atoms, 36 k-points, 96-point k-mesh for the field's response in a reduced basis): 4.5 min on 16 vCPUs (AMD EPYC)."]}}